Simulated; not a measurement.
{"material": "amorphous SiO₂/largely crystalline HfO₂ with an oxide layer of Hg", "family": "dipole layers between amorphous silica and largely crystalline hafnia", "design": {"dopant": "Hg", "codopant": null, "share": 50}, "added_cations_1e14_per_cm2": {"Hg": 7.26}, "method": "Learned potentials made this structure. NEP89 quenched the two films, and PET-MAD relaxed them, and then, with every mass set to 25 u, melted the middle of the stack at 5000 K, held it at 3200 K for 4.5 ps, cooled it to 1400 K in 9 ps and then to 100 K, and relaxed it. r²SCAN at 500 eV (PAW, Γ point, dipole correction) then relaxed it for up to 12 steps, towards 0.12 eV/Å. Atoms tagged 0 stayed where the potentials put them, and those tagged 2 moved as one body. The undoped stacks' and crystalline oxides' values were calculated beforehand in the DFT code, with the same PAW files. A threshold shift is the vacuum step of a blank, which is the same stack with a layer of HfO₂, less this stack's.", "check_against_measurements": "This method missed its check: for six elements, differences between mean shifts were 0.32 V off, where 0.25 was allowed and predicting no change gives 0.44. That supports a large change's direction, and not its size. The other quantities are unchecked. No measured shift was compared for Hg.", "limits": "There is no silicon channel, gate metal or fixed charge, and the layer was put at the interface by hand. The potentials have no explicit long-range electrostatics. PET-MAD's energies favour large dipoles more than r²SCAN's do, so it probably exaggerates differences between layers. The slab's free faces can set its gap. The melt's height is fixed by an assumed volume for each oxide, which the added thickness mostly repeats.", "note": "This is one small glass. Its step scatters from glass to glass by 0.6 to 1.2 V, depending on the layer, so only the mean of many is a prediction. A state's shares are as the DFT code divides it among the atoms, and another division would give other shares.", "zero_of_the_shifts": "The blank only adds HfO₂ to HfO₂, which should shift nothing, yet its vacuum step lies 0.26 ± 0.05 V from that of the stack with no layer, for an unknown cause. So the zero of these shifts is unsure by about that much, and those from the blank were mostly more negative than the measured ones.", "left_out_of_the_mean_because": "the gap was under 0.2 eV", "r2SCAN": {"vacuum_step_hafnia_less_silica_eV": -0.68, "slab_gap_eV": 0.044, "highest_filled_state_shares": {"Si": 0.0, "O": 0.95, "Hf": 0.04, "Hg": 0.0}, "lowest_empty_state_shares": {"Si": 0.0, "O": 0.93, "Hf": 0.03, "Hg": 0.04}, "threshold_shift_V": -1.342, "largest_force_left_eV_per_angstrom": 0.07, "dopants": {"Hg": {"effective_coordination_number": 2.58, "oxygen_bond_angstrom": 2.168, "share_of_its_oxygens_on_Si": 0.62, "share_of_its_oxygens_on_Hf": 0.57}}, "Si_O_Si_bridges": 41, "oxygens_on_one_Si": 14, "O_O_bonds": 0}, "structure_from_the_learned_potentials": {"cell_angstrom": [10.5, 10.5, 29.0], "elements": "Si O Si O Si O Si Si O O O Si O Si O O O Si O O O O Si O Si O O O O Si O O O O O O Si Si Si Si Si O O O O O Si O O O O O O O O O Si O O O Si Si O O O Si O Si O O Si Si O O Hf Hf O O Hf O Hf O O O O Hf Hf O Hf O Hf O O Hf O O O O O Hf O Hf O O O O Hf O O O O Hf O O Hf O O Hf Hf O O Hf O Hf Hf O Hf O O O Hf O O O Hf O O O O O O Hf Hf O Hg O Hg O Hg O Hg O O Hg Hg O Hg Hg O O", "tags": "0101000011111101111111011001100100101110100001111000001000010100110100101212211221211221122211122111212111112212111122111222121212212212221212221111111111111111", "positions_angstrom": [[3.743, 9.258, 7.283], [6.206, 3.564, 10.379], [0.996, 9.025, 6.442], [5.003, 1.29, 10.975], [5.669, 6.847, 7.449], [3.729, 0.395, 7.497], [1.188, 6.043, 6.122], [9.689, 3.949, 5.891], [8.704, 3.005, 9.931], [2.065, 9.63, 12.967], [6.096, 4.358, 16.539], [8.69, 1.481, 9.316], [1.398, 7.38, 10.22], [3.494, 4.483, 12.139], [6.398, 7.084, 8.875], [7.321, 6.005, 13.515], [0.813, 1.254, 12.171], [4.83, 5.317, 16.27], [0.344, 4.943, 10.036], [7.988, 3.479, 12.391], [3.693, 1.872, 15.565], [3.465, 3.482, 13.417], [3.985, 4.706, 6.244], [10.478, 1.889, 17.525], [3.014, 3.21, 14.97], [5.349, 4.508, 5.318], [6.988, 3.467, 7.152], [8.663, 0.389, 10.537], [10.331, 9.267, 11.631], [10.188, 5.199, 8.557], [9.614, 4.097, 7.518], [2.177, 5.44, 11.93], [8.946, 6.193, 8.841], [3.477, 3.138, 6.482], [4.83, 5.389, 12.409], [4.702, 2.614, 8.564], [7.665, 3.94, 10.885], [5.716, 6.305, 13.414], [4.873, 2.696, 10.182], [4.295, 1.884, 7.179], [4.404, 0.736, 16.496], [2.595, 9.152, 6.134], [4.532, 5.652, 7.494], [8.241, 4.316, 5.186], [0.747, 9.041, 8.053], [3.664, 3.612, 10.791], [0.886, 6.079, 11.118], [8.255, 8.243, 10.207], [10.216, 6.473, 12.165], [8.18, 1.117, 6.147], [0.695, 7.567, 5.775], [9.844, 1.242, 8.157], [0.072, 10.287, 5.954], [0.232, 5.026, 5.305], [1.828, 10.02, 10.309], [2.716, 5.594, 5.719], [6.854, 4.629, 6.0], [5.634, 1.477, 6.367], [7.288, 1.22, 8.558], [3.569, 0.099, 17.724], [9.772, 1.103, 6.505], [1.138, 10.231, 11.781], [5.046, 8.304, 6.947], [3.22, 8.6, 8.676], [7.633, 5.586, 10.797], [7.759, 6.787, 9.705], [6.85, 6.189, 6.51], [1.736, 8.716, 9.34], [0.929, 5.877, 7.733], [10.278, 2.436, 5.707], [8.779, 9.4, 11.212], [7.044, 1.832, 7.062], [5.926, 1.138, 16.881], [2.975, 3.055, 21.802], [3.2, 10.171, 19.666], [1.726, 6.547, 23.388], [5.829, 4.801, 23.812], [6.946, 8.392, 19.619], [0.215, 0.362, 18.698], [0.58, 4.798, 23.814], [1.727, 3.049, 23.388], [1.782, 1.247, 19.523], [8.224, 3.048, 21.802], [10.136, 4.913, 16.612], [10.15, 7.678, 14.887], [9.638, 8.297, 22.284], [6.976, 3.05, 23.388], [2.004, 6.549, 18.795], [10.052, 3.814, 18.239], [0.582, 8.298, 23.808], [4.389, 8.301, 22.284], [5.503, 10.051, 21.998], [1.419, 3.147, 14.974], [9.205, 8.704, 16.416], [7.742, 7.957, 15.214], [0.582, 1.3, 23.811], [8.223, 6.552, 21.801], [6.743, 5.089, 19.278], [5.116, 6.236, 14.928], [3.836, 6.503, 19.362], [3.022, 4.803, 23.76], [7.955, 6.646, 19.634], [0.252, 6.546, 21.998], [3.458, 4.514, 15.854], [9.514, 8.191, 20.239], [5.542, 7.844, 12.878], [7.657, 10.307, 19.726], [4.179, 1.3, 20.27], [0.254, 3.05, 21.998], [2.973, 10.049, 21.8], [4.05, 4.744, 20.217], [9.639, 4.797, 22.285], [0.445, 9.08, 17.41], [8.094, 2.904, 17.609], [6.324, 3.227, 18.557], [4.52, 6.336, 17.489], [8.273, 1.303, 23.76], [1.725, 10.048, 23.385], [7.905, 1.327, 16.157], [9.443, 0.887, 20.093], [6.699, 1.482, 19.562], [9.639, 1.3, 22.284], [5.831, 1.299, 23.813], [6.975, 6.55, 23.387], [2.994, 2.969, 19.622], [3.024, 8.3, 23.758], [0.396, 7.669, 18.923], [3.023, 1.301, 23.753], [1.407, 9.241, 19.627], [8.27, 4.801, 23.756], [4.389, 4.801, 22.285], [9.521, 5.141, 19.777], [8.274, 8.3, 23.76], [8.223, 10.051, 21.803], [8.875, 7.383, 13.439], [5.503, 3.05, 22.0], [2.974, 6.55, 21.801], [5.832, 8.302, 23.811], [4.369, 3.059, 18.225], [0.25, 10.048, 21.998], [8.081, 9.046, 12.618], [4.391, 1.3, 22.282], [6.977, 10.05, 23.389], [5.502, 6.552, 21.997], [3.766, 8.7, 12.746], [9.063, 7.25, 17.9], [9.653, 2.333, 12.544], [9.386, 0.006, 15.415], [6.083, 9.035, 15.186], [8.438, 10.244, 17.796], [0.4, 1.416, 15.192], [4.262, 9.9, 15.433], [8.761, 2.65, 14.946], [5.96, 1.155, 12.744], [2.805, 8.225, 15.866], [6.81, 0.765, 14.475], [8.092, 4.622, 15.44], [1.261, 6.134, 16.059], [4.147, 8.353, 20.09], [1.41, 3.832, 18.834]]}, "structure_after_r2SCAN": {"cell_angstrom": [10.5, 10.5, 29.0], "elements": "Si O Si O Si O Si Si O O O Si O Si O O O Si O O O O Si O Si O O O O Si O O O O O O Si Si Si Si Si O O O O O Si O O O O O O O O O Si O O O Si Si O O O Si O Si O O Si Si O O Hf Hf O O Hf O Hf O O O O Hf Hf O Hf O Hf O O Hf O O O O O Hf O Hf O O O O Hf O O O O Hf O O Hf O O Hf Hf O O Hf O Hf Hf O Hf O O O Hf O O O Hf O O O O O O Hf Hf O Hg O Hg O Hg O Hg O O Hg Hg O Hg Hg O O", "tags": "0101000011111101111111011001100100101110100001111000001000010100110100101212211221211221122211122111212111112212111122111222121212212212221212221111111111111111", "positions_angstrom": [[3.743, 9.258, 7.283], [6.167, 3.569, 10.42], [0.996, 9.025, 6.442], [4.922, 1.333, 10.993], [5.669, 6.847, 7.449], [3.729, 0.395, 7.497], [1.188, 6.043, 6.122], [9.689, 3.949, 5.891], [8.669, 3.047, 9.885], [2.067, 9.706, 12.922], [5.845, 4.495, 16.496], [8.685, 1.512, 9.296], [1.361, 7.413, 10.217], [3.396, 4.489, 12.078], [6.398, 7.084, 8.875], [7.211, 6.019, 13.458], [0.853, 1.338, 12.079], [4.593, 5.456, 16.147], [0.325, 4.953, 10.044], [8.031, 3.514, 12.357], [3.428, 1.967, 15.521], [3.29, 3.448, 13.315], [3.985, 4.706, 6.244], [10.013, 1.985, 17.415], [2.8, 3.293, 14.863], [5.349, 4.508, 5.318], [6.988, 3.467, 7.152], [8.658, 0.446, 10.528], [10.311, 9.349, 11.634], [10.188, 5.199, 8.557], [9.614, 4.097, 7.518], [2.116, 5.494, 11.922], [8.946, 6.193, 8.841], [3.477, 3.138, 6.482], [4.762, 5.323, 12.382], [4.702, 2.614, 8.564], [7.64, 3.97, 10.86], [5.606, 6.332, 13.314], [4.821, 2.73, 10.174], [4.295, 1.884, 7.179], [4.182, 0.812, 16.376], [2.595, 9.152, 6.134], [4.532, 5.652, 7.494], [8.241, 4.316, 5.186], [0.747, 9.041, 8.053], [3.588, 3.652, 10.712], [0.832, 6.123, 11.106], [8.279, 8.267, 10.19], [10.142, 6.533, 12.127], [8.18, 1.117, 6.147], [0.695, 7.567, 5.775], [9.844, 1.242, 8.157], [0.072, 10.287, 5.954], [0.232, 5.026, 5.305], [1.82, 10.045, 10.277], [2.716, 5.594, 5.719], [6.854, 4.629, 6.0], [5.634, 1.477, 6.367], [7.288, 1.22, 8.558], [3.372, 0.124, 17.591], [9.772, 1.103, 6.505], [1.135, 10.294, 11.738], [5.046, 8.304, 6.947], [3.22, 8.6, 8.676], [7.603, 5.611, 10.784], [7.764, 6.811, 9.693], [6.85, 6.189, 6.51], [1.735, 8.728, 9.33], [0.929, 5.877, 7.733], [10.278, 2.436, 5.707], [8.768, 9.454, 11.182], [7.044, 1.832, 7.062], [5.694, 1.236, 16.78], [2.666, 3.234, 21.663], [2.906, 10.28, 19.521], [1.417, 6.725, 23.249], [5.52, 4.98, 23.673], [6.619, 8.585, 19.487], [-0.099, 0.481, 18.617], [0.271, 4.976, 23.675], [1.418, 3.228, 23.249], [1.523, 1.372, 19.305], [7.915, 3.227, 21.663], [9.847, 5.028, 16.564], [9.948, 7.773, 14.833], [9.329, 8.476, 22.145], [6.667, 3.228, 23.25], [1.727, 6.69, 18.652], [9.729, 3.954, 18.196], [0.273, 8.476, 23.669], [4.08, 8.48, 22.145], [5.194, 10.229, 21.859], [1.201, 3.269, 14.866], [8.971, 8.833, 16.306], [7.52, 8.034, 15.114], [0.272, 1.478, 23.672], [7.914, 6.731, 21.662], [6.366, 5.364, 19.181], [4.977, 6.357, 14.82], [3.555, 6.654, 19.23], [2.714, 4.981, 23.621], [7.663, 6.837, 19.52], [-0.057, 6.724, 21.859], [3.256, 4.636, 15.674], [9.183, 8.413, 20.09], [5.49, 7.815, 12.656], [7.336, 10.45, 19.644], [3.925, 1.446, 20.101], [-0.055, 3.228, 21.859], [2.664, 10.227, 21.661], [3.766, 4.883, 20.057], [9.33, 4.976, 22.146], [0.175, 9.209, 17.329], [7.748, 3.071, 17.674], [5.939, 3.537, 18.464], [4.238, 6.467, 17.355], [7.964, 1.481, 23.621], [1.416, 10.226, 23.246], [7.723, 1.473, 16.279], [9.119, 1.083, 19.972], [6.334, 1.662, 19.461], [9.33, 1.478, 22.145], [5.522, 1.478, 23.674], [6.666, 6.729, 23.248], [2.682, 3.124, 19.491], [2.714, 8.478, 23.62], [0.115, 7.8, 18.832], [2.714, 1.48, 23.614], [1.117, 9.366, 19.542], [7.961, 4.979, 23.618], [4.08, 4.979, 22.146], [9.21, 5.33, 19.681], [7.965, 8.479, 23.621], [7.914, 10.23, 21.664], [8.745, 7.429, 13.353], [5.194, 3.228, 21.86], [2.665, 6.728, 21.662], [5.523, 8.481, 23.672], [4.034, 3.199, 18.073], [-0.059, 10.227, 21.859], [8.024, 9.121, 12.568], [4.082, 1.478, 22.143], [6.668, 10.228, 23.25], [5.193, 6.73, 21.858], [3.729, 8.718, 12.617], [8.783, 7.392, 17.796], [9.713, 2.424, 12.392], [9.182, 0.158, 15.392], [5.85, 9.06, 15.168], [8.146, 10.351, 17.737], [0.162, 1.56, 15.102], [4.117, 10.051, 15.244], [8.458, 2.826, 15.022], [5.856, 1.281, 12.76], [2.538, 8.334, 15.65], [6.753, 0.999, 14.478], [7.893, 4.863, 15.362], [1.034, 6.194, 15.958], [3.873, 8.506, 19.952], [1.08, 3.954, 18.739]]}, "run_times": ["melt and quench of 2 cells with the learned potential PET-MAD, 64 runs (160 atoms): 2,447 to 7,797 s each on 4 vCPUs (AMD EPYC, Intel Xeon).", "r²SCAN relaxation, 121 runs (160 atoms): 114 to 1,939 s each on 16 vCPUs (AMD EPYC, Intel Xeon).", "HSE06 single point, 3 runs (160 atoms): 553 to 1,151 s each on 16 vCPUs (AMD EPYC, Intel Xeon)."]}